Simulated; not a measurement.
{"title": "A matched pair for the selective deposition of Mo: MoCl₅, with BuSH as the inhibitor, on Mo(110) and on methylated SiO₂", "precursor": "MoCl₅ [molybdenum pentachloride]", "inhibitor": "BuSH [butanethiol]", "co-reactant": "H₂ [hydrogen]", "series": ["Selective deposition: MoCl₅ [molybdenum pentachloride], after BuSH [butanethiol], on two surfaces. The first is bare Mo(110), and the second is each member in turn"], "method": "Plane-wave PAW DFT, on periodic slabs. Learned potentials quenched any glass and proposed the poses and paths, and r²SCAN+rVV10 refined the lowest, so it gives the structures, bond lengths and charges. The other functionals' energies are single points on those structures, with hybrids only where the slab has a gap. A lower pose or path may exist, and only a few sorts of first reaction were searched. On a layer those were up to three sorts at what is left of the surface, and one attack on the inhibitor.", "known_errors": "Such calculations failed our test of whether they predict a measured selectivity. A kinetic rule, which we fixed beforehand, turned their energies into a call of growth on one surface, on the other, or with no selectivity. It was right for 22 of 50 published cases (44%), where always saying “no selectivity” is right for 25. Of the 25 selective cases it got 6 and had 3 backwards, and it called 9 of the other 25 selective. Where all the functionals agreed it was right for 19 of 38. On 24 further cases it got 11, as does that same guess. This tests the slabs, the energies and that rule together, and says nothing of any one energy's accuracy. The simpler comparisons of rates that are given here weren't tested themselves, and neither they nor the methods' agreement should be read as a forecast of whether or where a film grows. Each surface is one small, ideal patch, which is taken to stay as it is. A rate is that of the most reactive site that was found, however scarce, so a face with few such sites can seem as reactive as one with many. Steps, grain boundaries, dirt, later reactions, the precursor's decomposition in the gas and the growth of nuclei are left out, so a ratio of first steps' rates isn't a film's selectivity. This method's transition states missed our check against measurements: r²SCAN+rVV10 put 18 of 19, mostly of small molecules on silicon and metals, lower against the gas than experiments do, and was off by 0.38 eV on average (76% of their mean size, or 3.7 decades in a rate at 250 °C), and rev-vdW-DF2 by 0.30 eV (59%). A second check judged r²SCAN+rVV10's mean errors by pass marks that we fixed beforehand. Its measurements are mostly of small molecules, and its desorptions mostly of weakly bound ones, near 200 K. The 55 free-energy barriers to desorption from metals were 22% off, mostly too high, which passes, but is no better than guessing one value for all (rev-vdW-DF2 was 30% off, mostly too low, and misses). Without Au and Ag r²SCAN+rVV10's error is 32%, which would miss. The 31 on bare oxides and graphite were 18% off, which passes (rev-vdW-DF2 was 29% off, and misses). The 20 prefactors of desorption were 1.5 decades off, mostly too high, which only just passes, but is no better than guessing one value for all. The 16 free-energy barriers to a first reaction on metals were 26% off, mostly too low, which misses (rev-vdW-DF2 was 26% off, mostly too low, and misses). The 14 free-energy barriers to a layer's decomposition on metals were 51% off, mostly too high, which misses, and is no better than guessing one value for all (rev-vdW-DF2 was 50% off, and misses). The worst was four times too high, in a perfect layer that left its fragments no free site, and 3 more layers gave no value. The 10 chances that a precursor reacts at a collision were 4.2 decades off, too high in 8, which misses, and is no better than guessing one value for all (rev-vdW-DF2 was 4.0 decades off, too high in 8, and misses). About half of those references are our estimates from the dose that saturates a face, whereas the calculation is for its best site. The 12 chances that H₂ or CH₄ reacts at a collision with a metal were 1.6 decades off, too high in 12, which passes (rev-vdW-DF2 was 1.0 decades off, too high in 10, and passes). The 43 full layers' densities were 27% off, which misses. On metals the outcome was right for 42 of 43 molecules that react on heating, and 18 of 27 that leave whole, which misses. Another 5 of its slowest cases hadn't ended. No rate was checked for a precursor of Mo, Ru or Hf, on a native oxide, or for any precursor on a layer. The methylated SiO₂ slab may not be in its lowest form. ", "definitions": "Energies are electronic ones, in eV, with no zero-point term. A binding energy, a top and a reaction energy count from the surface and the molecule apart, and are negative where they lie lower. A reaction's top is its highest saddle, or what stands in for one, and its products may lie higher still. Its barrier is that top above the whole molecule's bound state, as it's given. No barrier was searched between that state and the gas or a path's start, so the desorption barrier is taken as the binding's size. A reaction's values are those of the site where its path was followed, and its product may lie lower at another. A table of the fastest reaction's rates takes each method's own fastest at each temperature. But on a layer each reaction's way in from the gas was followed too, and gives the top where it's the harder step. A layer's loss counts from the intact layer, with any co-reactant apart. It's that of one of the better-held molecules, so a weaker one may go sooner, and the last ones later. A method that has no value for it is given r²SCAN+rVV10's in the fates. Those and the uptakes are a freshly dosed layer's, before any co-reactant. A star marks what is bound to the surface, and ·H a molecule or ligand that has taken up a hydrogen.", "rates": {"about": "Rates are by transition-state theory, from each named method's energies on r²SCAN+rVV10's structures, with a value for each temperature. The spread is the range of the methods' logarithms. rev-vdW-DF2 and optB88-vdW are close kin, so their agreement shows little. Gases are ideal, with their translation, rigid rotation, symmetry number and spin. Calculated vibrations are r²SCAN+rVV10's harmonic ones, of the whole molecule and of the surface's light atoms that it engages. A small imaginary one counts as real, and any under 50 cm⁻¹ is raised to that. Vibrations from the clean face are r²SCAN+rVV10's harmonic ones for the same sort of state without the inhibitor, so they leave out any entropy that crowding takes. Estimated vibrations come from a rule of ours, which turns a gas's rigid motions into soft vibrations and is fitted to calculated ones, so their prefactors are only typical ones. On 919 calculated states, most of them outside that fit, it misses the free energy's thermal part by 12% on average (about 13-fold in a rate at 280 °C), and by far more with bulky ligands, so it's shifted to match a like calculated state where there is one. Every site is taken to cover 0.2 nm², to match the calculated one, to ignore its neighbours and to trap each molecule that strikes it while it's empty. Desorption follows from that by detailed balance. “At once” marks a constant over kT/h, about 10¹³ s⁻¹, where this theory fails and no spread is given. A reaction's rate is how fast an unreacted site is converted for good, if that were its only reaction. A product can fall back until its by-product leaves, or until a further step uses it up, which is assumed to take a second. Only the time that a site spends unreacted is counted, unless a reaction's note says otherwise, so a rate can exceed that step's. A reaction with no barrier, whose product lies below the bound molecule, is taken straight from the gas, with no wait as that molecule, so its rate is an upper limit. A layer's group that leaves as a molecule counts as lost only once it's in the gas. An H atom that splits off an arriving molecule on a metal is assumed not to return. The rate includes the wait for a molecule, so it can't exceed the collisions, and methods that all reach that limit may still differ on the barrier. Tunnelling, other conformers and a weakly bound molecule's free gliding are left out, so the spread isn't the whole error. These are single steps on an ideal face, and not rates of growth.", "celsius": [250, 400, 550], "pressures_Pa": {"precursor": 10, "inhibitor": 100, "co-reactant": 100}}, "surfaces": {"Mo(110)": {"is": "bare Mo(110)", "work_function_eV": {"r²SCAN+rVV10": 4.74}}, "methylated SiO₂": {"is": "amorphous SiO₂ with 4.1 Si–CH₃ per nm²", "note": "This is one patch of 1.5 nm² of one glass, whose sites differ from each other and from other patches'. It has strained small rings, and hollows about 5 Å deep. Its CH₃ are crowded, so taking one off can also release strain.", "slab's_band_edges_from_the_vacuum_eV": {"r²SCAN+rVV10": {"highest_filled": -7.25, "lowest_empty": -1.11}, "HSE06-D3(BJ)": {"highest_filled": -7.93, "lowest_empty": -0.94}}}}, "precursor_on_the_clean_surfaces": {"Mo(110)": {"cell": "1.12 nm², 64 atoms before the gas, 3×3 k-points and 510 eV", "doubts": ["Some of these results are doubtful; see the notes after them."], "whole_molecule": {"held_by": "4 bonds between its Mo and the face's Mo and 8 bonds between its Cl and the face's Mo", "shortest_distances_Å": {"its Mo to the face's Mo": 2.58, "its Cl to the face's Mo": 2.41}, "its_most_stretched_bond": "Mo–Cl, by 16%", "bader_charge_of_the_bound_molecule_e": -1.8, "binding_energy_eV": {"r²SCAN+rVV10": -6.78, "rev-vdW-DF2": -6.31, "optB88-vdW": -6.23, "spread": "0.55 eV (8%)"}, "vibrations": "calculated", "desorption": {"log10_prefactor_per_second_at_400_C": 17.4, "log10_rate_constant_per_second": {"r²SCAN+rVV10": [-46.6, -32.3, -23.3], "rev-vdW-DF2": [-42.0, -28.8, -20.4], "optB88-vdW": [-41.3, -28.2, -19.9], "spread": [5.3, 4.1, 3.4]}}}, "fastest_reaction_by_r²SCAN+rVV10_at_400_C": {"equation": "MoCl₅ → MoCl₄* + Cl*", "doubts": ["Some of these results are doubtful; see the notes after them."], "sort": "scission of its Mo–Cl bond", "bader_charge_of_the_gas's_atoms_at_its_end_e": -2.19, "vibrations": "calculated", "notes_on_the_results": {"doubts": ["No barrier was found on the path to its product, so its rate is an upper limit."]}}, "notes_on_the_results": {"doubts": ["The search for poses also met a reacted state (MoCl₅ → MoCl₃* + Cl* + Cl*) at about -7.7 eV in r²SCAN+rVV10, below the bound molecule and every product on the surface that is given. No path to it is given, so the molecule may be held more firmly than these values and rates suggest."]}}}, "inhibitor_on_the_clean_surfaces": {"Mo(110)": {"cell": "1.12 nm², 64 atoms before the gas, 3×3 k-points and 510 eV", "whole_molecule": {"held_by": "2 bonds between its S and the face's Mo", "shortest_distances_Å": {"its S to the face's Mo": 2.42}, "bader_charge_of_the_bound_molecule_e": -0.24, "binding_energy_eV": {"r²SCAN+rVV10": -2.05, "rev-vdW-DF2": -1.85, "optB88-vdW": -1.84, "spread": "0.21 eV (10%)"}, "vibrations": "calculated", "desorption": {"log10_prefactor_per_second_at_400_C": 17.8, "log10_rate_constant_per_second": {"r²SCAN+rVV10": [-0.9, 3.3, 5.9], "rev-vdW-DF2": [1.0, 4.8, 7.1], "optB88-vdW": [1.1, 4.9, 7.2], "spread": [2.0, 1.6, 1.3]}}}, "fastest_reaction_by_r²SCAN+rVV10_at_400_C": {"equation": "BuSH → C₄H₉S* + H*", "sort": "a reaction in which its S–H bond parts", "lengths_at_its_top_Å": {"S–H, parting": 1.41}, "bader_charge_of_the_gas's_atoms_at_its_end_e": -1.1, "reaction_energy_eV": {"r²SCAN+rVV10": -3.77, "rev-vdW-DF2": -3.44, "optB88-vdW": -3.4, "spread": "0.37 eV (10%)"}, "vibrations": "calculated and estimated", "log10_prefactor_per_second_at_400_C": 12.4}, "other_reactions": [{"equation": "BuSH → SBu* + H*, by S–H scission", "r²SCAN+rVV10": {"reaction_energy_eV": -3.78}}, {"equation": "BuSH → C₄H₉S* + H*, by C–H scission", "r²SCAN+rVV10": {"reaction_energy_eV": -2.39}}]}, "methylated SiO₂": {"cell": "1.45 nm², 113 atoms before the gas, 1×1 k-points and 540 eV", "whole_molecule": {"held_by": "no bond or hydrogen bond, going by distances", "shortest_distances_Å": {"its H to the face's H": 2.11}, "bader_charge_of_the_bound_molecule_e": 0.03, "binding_energy_eV": {"r²SCAN+rVV10": -0.58, "rev-vdW-DF2": -0.56, "optB88-vdW": -0.81, "HSE06-D3(BJ)": -0.71, "ωB97M-V": -0.66, "spread": "0.25 eV (43%)"}, "vibrations": "calculated", "desorption": {"log10_rate_constant_per_second": {"r²SCAN+rVV10": [12.3, "at once", "at once"], "rev-vdW-DF2": [12.5, "at once", "at once"], "optB88-vdW": [10.1, 11.6, 12.5], "HSE06-D3(BJ)": [11.0, 12.3, 13.0], "ωB97M-V": [11.6, 12.7, "at once"], "spread": [2.4, null, null]}}}, "fastest_reaction_by_r²SCAN+rVV10_at_400_C": {"equation": "BuSH → SBu* + H*, by S–H scission, opening one of the face's Si–O bonds", "doubts": ["Some of these results are doubtful; see the notes after them."], "sort": "scission of its S–H bond", "lengths_at_its_top_Å": {"S–H, parting": 1.6, "O–Si, parting": 1.84, "H–O, forming": 1.23, "S–Si, forming": 2.35}, "bader_charge_of_the_gas's_atoms_at_its_end_e": -0.02, "reaction_energy_eV": {"r²SCAN+rVV10": -0.23, "rev-vdW-DF2": -0.04, "optB88-vdW": -0.27, "HSE06-D3(BJ)": -0.38, "ωB97M-V": -0.26, "spread": "0.34 eV (148%)"}, "vibrations": "calculated", "log10_prefactor_per_second_at_400_C": 11.7, "notes_on_the_results": {"doubts": ["By r²SCAN+rVV10 at 400 °C its product mostly falls back, so its rate rests on the assumed further step, and would be higher if that is quicker."]}}}}, "inhibitor_layers": {"Mo(110)": {"form": "a layer of C₄H₉S from BuSH, held by S–Mo bonds (BuSH → C₄H₉S* + ½ H₂)", "molecules_in_the_cell": 9, "molecules_per_nm2": 5.9, "height_Å": 7.8, "bonds_to_the_face": {"S–Mo": {"for_each_molecule": 3.0, "mean_Å": 2.52}}, "share_of_the_face_hidden_from_above": 1.0, "widest_opening_from_above_Å": 0.0, "widest_opening_with_one_missing_Å": 0.5, "energy_of_adding_the_first_eV": {"r²SCAN+rVV10": -3.02, "rev-vdW-DF2": -2.81, "optB88-vdW": -2.8, "spread": "0.22 eV (7%)"}, "loss_by_heat": {"equation": "C₄H₉S* → C₄H₉* + S*", "doubts": ["Some of these results are doubtful; see the notes after them."], "reaction_energy_eV": {"r²SCAN+rVV10": -0.21, "rev-vdW-DF2": -0.24, "optB88-vdW": -0.14, "spread": "0.10 eV (48%)"}, "vibrations": "calculated and estimated", "notes_on_the_results": {"doubts": ["By r²SCAN+rVV10 at 400 °C its product mostly falls back, so its rate of crossing is an upper limit on its decomposing by this path.", "In C₄H₉S* → C₄H₉* + S* nothing was followed to the gas. Its products were reached by no joined path, and may still lie far above their lowest places. So the molecule may decompose nearly as fast as it crosses that top.", "Its reaction energy is that of a lower form of the product, to which no way was calculated.", "The layer is crowded, in that its weakest molecule gains 0.7 eV less than a lone one in r²SCAN+rVV10. Any one molecule's loss can relieve that, so a fast loss may only thin the layer."]}}, "loss_by_H₂": {"equation": "C₄H₉S* + H₂ → BuSH + H*", "doubts": ["Some of these results are doubtful; see the notes after them."], "reaction_energy_with_the_by_product_in_the_gas_eV": {"r²SCAN+rVV10": 1.88, "rev-vdW-DF2": 1.78, "optB88-vdW": 2.0, "spread": "0.22 eV (12%)"}, "vibrations": "calculated", "log10_rate_per_molecule_per_second": {"r²SCAN+rVV10": [-10.2, -4.6, -2.1], "rev-vdW-DF2": [-7.8, -3.8, -1.6], "optB88-vdW": [-9.7, -5.4, -2.9], "spread": [2.4, 1.6, 1.3]}, "notes_on_the_results": {"doubts": ["Its saddle is that of one stage of the reaction, and wasn't joined to the reactants and the product, so a higher one may lie on the way.", "The saddle relaxes back to a split H₂, whose energy is known only in r²SCAN+rVV10. The other methods' rates shift that by their median difference in 35 like losses on this face.", "This is of H₂'s binding. No bound state of the whole molecule was found.", "The layer is crowded, in that its weakest molecule gains 0.7 eV less than a lone one in r²SCAN+rVV10. Any one molecule's loss can relieve that, so a fast loss may only thin the layer."]}}}, "methylated SiO₂": {"no_layer": "No layer was built, since by r²SCAN+rVV10 the whole molecule leaves within a second even at 100 °C, and no reaction that was found would leave a lasting product within an hour at 1 kPa and up to 400 °C."}}, "precursor_on_a_full_layer": {"Mo(110)": {"note": "These take the layer as given, though r²SCAN+rVV10 doesn't show it to stay at 250 or 400 or 550 °C.", "cell": "1.54 nm², with 214 atoms in the slab and its layer, 2×2 k-points and a cutoff of 510 eV", "doubts": ["Some of these results are doubtful; see the notes after them."], "whole_molecule": {"held_by": "the charge that it has traded with the surface, with no bond or hydrogen bond, going by distances", "shortest_distances_Å": {"its Mo to an inhibitor's H": 2.75}, "height_of_its_Mo_above_the_undisturbed_layer's_highest_heavy_atom_Å": 2.9, "bader_charge_of_the_bound_molecule_e": -0.74, "binding_energy_eV": {"r²SCAN+rVV10": -1.75, "rev-vdW-DF2": -1.33, "optB88-vdW": -1.53, "spread": "0.42 eV (24%)"}, "vibrations": "estimated", "desorption": {"log10_prefactor_per_second_at_400_C": 16.8, "log10_rate_constant_per_second": {"r²SCAN+rVV10": [1.4, 4.8, 7.0], "rev-vdW-DF2": [5.4, 8.0, 9.6], "optB88-vdW": [3.5, 6.5, 8.4], "spread": [4.0, 3.2, 2.6]}}}, "notes_on_the_results": {"doubts": ["The whole precursor binds more strongly once it has entered between the inhibitors, which is listed as a reaction.", "The bound precursor is partly or wholly an ion, with no bond to the face or the layer. Such ions repel, so this binding holds only for about one to a cell, and doesn't show that they would fill the sites. No hybrid checked that transfer of charge, which semilocal functionals tend to overstate."]}}}, "precursor_on_a_layer_with_one_molecule_missing": {"Mo(110)": {"note": "These take the layer as given, though r²SCAN+rVV10 doesn't show it to stay at 250 or 400 or 550 °C.", "cell": "1.54 nm², with 200 atoms in the slab and its layer, 2×2 k-points and a cutoff of 510 eV", "doubts": ["Some of these results are doubtful; see the notes after them."], "not_searched": ["The products of scission of its Mo–Cl bond didn't keep their bonds as DFT relaxed them."], "whole_molecule": {"held_by": "the charge that it has traded with the surface, with no bond or hydrogen bond, going by distances", "shortest_distances_Å": {"its Cl to an inhibitor's H": 2.59}, "height_of_its_Mo_above_the_undisturbed_layer's_highest_heavy_atom_Å": 1.5, "bader_charge_of_the_bound_molecule_e": -0.89, "binding_energy_eV": {"r²SCAN+rVV10": -2.23, "rev-vdW-DF2": -1.7, "optB88-vdW": -1.92, "spread": "0.53 eV (24%)"}, "vibrations": "estimated", "desorption": {"log10_prefactor_per_second_at_400_C": 16.8, "log10_rate_constant_per_second": {"r²SCAN+rVV10": [-3.3, 1.2, 4.1], "rev-vdW-DF2": [1.8, 5.2, 7.3], "optB88-vdW": [-0.2, 3.6, 6.0], "spread": [5.1, 4.0, 3.2]}}}, "fastest_reaction_by_r²SCAN+rVV10_at_400_C": {"doubts": ["Some of these results are doubtful; see the notes after them."], "sort": "an attack at the S that anchors the inhibitor, with a ligand going to the face's Mo", "reaction_energy_eV": {"r²SCAN+rVV10": -4.33, "rev-vdW-DF2": -4.27, "optB88-vdW": -4.29, "spread": "0.06 eV (1%)"}, "vibrations": "estimated", "log10_prefactor_per_second_at_400_C": 12.2, "notes_on_the_results": {"doubts": ["A constrained structure stands in for its transition state, so its rate is rough.", "Its top is a structure with the whole precursor held where its way in between the inhibitors was hardest in the learned potential. That top, and so the barrier, are those of getting in between the inhibitors, and not of the change in bonds.", "The surface without what leaves was built afresh from the undisturbed layer, which gave a lower form than the search's own. No path to that form was searched.", "Other bonds changed too, or an inhibitor was pushed up, and the energies include that."]}}, "notes_on_the_results": {"doubts": ["The whole precursor binds more strongly once it has entered between the inhibitors, which is listed as a reaction.", "The bound precursor is partly or wholly an ion, with no bond to the face or the layer. Such ions repel, so this binding holds only for about one to a cell, and doesn't show that they would fill the sites. No hybrid checked that transfer of charge, which semilocal functionals tend to overstate."]}}}, "comparison": {"about": "These are calculated steps on ideal slabs, and no forecast of whether or where a film grows, even where the methods agree. A rule that we built on such steps called 22 of 50 published cases of selective deposition rightly (44%), where always saying “no selectivity” gets 25. What follows comes from the same states as the rates above. The precursor's uptake is how often an empty site gains it for at least a second. Where the bound molecule stays that long, every collision is assumed to count, less any that a calculated saddle before that state turns back. Otherwise it's the collisions times the chance of its likeliest reaction that leaves its central atom there. It has a range where a product can fall back or carry that atom off, or where the whole molecule, if it ignored its neighbours, would fill most sites but leaves within a second, as the further step that uses that state up takes a second or no time. Where r²SCAN+rVV10 has a by-product leave within that second, its calculated exit is the further step, and gives no range. By our own criterion the inhibitor stays where a lone molecule takes the layer's form within 100 s at 100 Pa, and then can't return to the gas within a second. A form that loses an H to a metal, or an acidic one to a bare metallic nitride's N or a metal's adsorbed O (whose hop to the metal is assumed), stays instead unless it's over 0.2 eV uphill in free energy, with that H adsorbed or gone as H₂ at 0.1 Pa, and always where we lack the H's energy. The layer is then taken to be complete, unless heat removes one of its molecules, or takes one over the top of a scission on a metal (other than a β hydrogen's), within a second, which may only thin it, and the precursor then has no rate. Nor has it where a form that wouldn't last crosses such a top, or loses one of two fragments other than H, sooner than it returns to the gas. Otherwise, where no form stays the surface is taken to be clean, though a few molecules may still break there, and where only another form does, whose layer wasn't calculated, the precursor has no rate. A layer is full by our own cut-off on what a further molecule gains, and a missing molecule's site is as it was before the inhibitor came. Further bonds, cross-links and reactions of a molecule's leftover ligands are left out, and only a few sorts of loss were searched. A form that has given off a by-product is assumed not to return, though on a hydroxylated oxide it might, by taking a neighbouring OH's proton.", "the_inhibitor's_fate": {"Mo(110)": {"r²SCAN+rVV10": ["thins or decomposes", "thins or decomposes", "thins or decomposes"], "rev-vdW-DF2": ["thins or decomposes", "thins or decomposes", "thins or decomposes"], "optB88-vdW": ["thins or decomposes", "thins or decomposes", "thins or decomposes"]}, "methylated SiO₂": {"r²SCAN+rVV10": ["doesn't stay", "doesn't stay", "doesn't stay"], "rev-vdW-DF2": ["doesn't stay", "doesn't stay", "doesn't stay"], "optB88-vdW": ["doesn't stay", "doesn't stay", "doesn't stay"], "HSE06-D3(BJ)": ["doesn't stay", "doesn't stay", "doesn't stay"], "ωB97M-V": ["doesn't stay", "doesn't stay", "doesn't stay"]}}, "log10_of_the_precursor's_uptake_on_Mo(110)_over_that_on_methylated SiO₂": {"without the inhibitor": {"r²SCAN+rVV10": ["18.3 to 28.8", "15.4 to 26.0", "13.5 to 24.2"], "rev-vdW-DF2": ["18.9 to 29.3", "15.8 to 26.4", "13.8 to 24.5"], "optB88-vdW": ["17.0 to 27.4", "14.4 to 24.9", "12.6 to 23.3"], "spread": [1.9, 1.5, 1.2]}}, "at_400_C": {"without the inhibitor": "By r²SCAN+rVV10, on Mo(110) the precursor binds by 6.8 eV and stays, and is assumed to be taken up at every collision, which is an upper limit, as any barrier on its way in is left out. On methylated SiO₂ the precursor is taken up by reacting (MoCl₅ → MoCl₄* + Cl*, opening one of the face's Si–O bonds), at under 10^-10 s⁻¹. Its calculated uptake is at least tenfold faster on Mo(110) by all 3 methods."}}, "run_times": {"about": "Measured hours of all the calculations that this pair draws on, most of which other records share. A card is a GPU.", "programs": ["dft", "dft", "PET-MAD-S 1.6.0", "simple-dftd3 1.7"], "r²SCAN+rVV10": {"core_hours": 1936.05}, "rev-vdW-DF2": {"core_hours": 299.31}, "optB88-vdW": {"core_hours": 252.96}, "HSE06-D3(BJ)": {"core_hours": 26.75, "card_hours": 0.01}, "ωB97M-V": {"core_hours": 19.55}, "searches, and other runs": {"core_hours": 727.11, "card_hours": 0.19}}}